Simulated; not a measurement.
{"formula": "PbYPuO6", "space_group": "P-31c", "property": "orbital make-up of the electronic states", "method": {"name": "r²SCAN+U (U = 1 eV on Pu), with Löwdin's projections of the states", "program": "dft", "known_error": "We haven't tested it with a U on an f shell, and without a U another choice of orbitals often changes a share by 10 to 60% of itself, and typically moves a centre by 0.1 eV, or by 0.3 for an early metal's d and 0.7 for a metal's p."}, "notes": ["The DFT code projects the states on free atoms' orbitals, made orthogonal by Löwdin's method, and our own script averages over energy, so counts and shares are approximate.", "A shell's centre is the mean energy of the middle 80% of its filled states, over all its element's atoms, and its marks are the means around their 10% and 90% points. Its count includes its share of the bonds, so a formally empty shell has one too.", "What a shell has below the lowest energy that is counted, as in the 2s bands of N, O and F, is left out, so its count can be short.", "Energies are from the valence-band top, and states are counted down to −12 eV, or −17 for Pb 6s. A shell may have gaps between its marks, so its centre is a mean and needn't be a level. Weight in a distant band can pull a mark far out, and the centre too.", "The U lowers the filled states of the shell that it acts on and raises the empty ones, so these figures depend on its size.", "In reality the 5f states of Pu are much changed by spin–orbit coupling and by correlation, which are left out, so their figures are only a rough guide.", "The shares of the highest filled and the lowest empty state are means over any states that are degenerate with them. Those within 0.3 eV can differ, since a flatter band nearby can outweigh that state.", "The rest of the states lies in shells that aren't named, such as most elements' outer s, or in no orbital, as between the atoms. Most metals' empty p shells aren't projected on, so their neighbours' counts and shares take in part of that weight.", "The d shells of Y and Pu are wide enough to take in part of the neighbours' states, so their weight in the filled states can be too high.", "These states are calculated without spin–orbit coupling, which would split Pb 6p.", "The remaining notes are on the crystal's structure and ground state.", "With spin–orbit coupling a gap in r²SCAN+U is usually too narrow, so it needn't be nearer the real one than the gap without.", "r²SCAN+U can choose the wrong magnetic order, or give one to a crystal that really has none."], "caution": "The crystal's structure or ground state is in some doubt; see the notes after the results.", "structure": {"cell": {"a": 5.793, "c": 9.945}, "sites": [["Pb", "2b", 0, 0, 0], ["Y", "2c", "1/3", "2/3", 0.25], ["Pu", "2d", "2/3", "1/3", 0.25], ["O", "12i", 0.0335, 0.3836, 0.6416]], "relaxed_in": "r²SCAN+U (U = 1 eV on Pu)", "starting_structure": "a calculated one from the Alexandria database"}, "values": {"filled_shells": {"Pb 6s": {"electrons_per_atom": 1.8, "centre_eV": -5.4, "lower_mark_eV": -6.9, "upper_mark_eV": -0.4}, "Pb 6p": {"electrons_per_atom": 0.8, "centre_eV": -3.25, "lower_mark_eV": -4.2, "upper_mark_eV": -1.3}, "Y 4d": {"electrons_per_atom": 1.1, "centre_eV": -2.75, "lower_mark_eV": -4.3, "upper_mark_eV": -1.2}, "Pu 6d": {"electrons_per_atom": 1.6, "centre_eV": -3.64, "lower_mark_eV": -4.8, "upper_mark_eV": -2.5}, "Pu 5f": {"electrons_per_atom": 4.7, "centre_eV": -2.24, "lower_mark_eV": -3.4, "upper_mark_eV": -1.0}, "O 2p": {"electrons_per_atom": 4.6, "centre_eV": -2.46, "lower_mark_eV": -4.0, "upper_mark_eV": -1.0}}, "shares_within_0.3_eV_of_the_valence_band_top_percent": {"O 2p": 64, "Pb 6s": 16, "Pu 5f": 10, "Pu 6d": 1, "Pb 6p": 1, "Y 4d": 1, "the rest": 7}, "shares_within_0.3_eV_of_the_conduction_band_bottom_percent": {"Pu 5f": 77, "O 2p": 18, "Pb 6p": 1, "Y 4d": 1, "the rest": 2}, "shares_of_the_highest_filled_state_percent": {"O 2p": 65, "Pb 6s": 16, "Pu 5f": 8, "Y 4d": 1, "Pb 6p": 1, "Pu 6d": 1, "the rest": 8}, "shares_of_the_lowest_empty_state_percent": {"Pu 5f": 79, "O 2p": 11, "Pb 6p": 6, "Y 4d": 1, "the rest": 2}}, "ground_state": {"method": "r²SCAN+U", "program": "dft", "energy_above_hull_meV_per_atom": 199, "magnetic_order": "antiferromagnetic"}, "notes_on_the_results": {"notes": ["The remaining notes are on the crystal's structure and ground state.", "The ground state's moments on plutonium are the spins alone, without the orbital moments that spin–orbit coupling brings. The real moments on plutonium, and their order, may be quite different, or they may vanish.", "The electrons with a U may settle in several states, and this is the lowest that a search found in this cell.", "The ground state's band edges weren't searched for again with spin–orbit coupling, so its gap with that may be too wide."]}, "run_times": {"this_property": ["r²SCAN+U single point with density of states (36 atoms, 45 k-points, 360-point k-mesh for the density of states, spin-polarised): 4.8 min on 16 vCPUs (Intel Xeon)."]}}